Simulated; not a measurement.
{"formula": "Sc4In2CN", "space_group": "P-3m1", "property": "relaxed structure and formation energy", "method": {"name": "r²SCAN", "program": "dft", "known_error": "On alloys and other crystals with few anions or none in our tests, it missed measured formation enthalpies by 0.05 eV per atom and volumes by 1.5% on average. Its competing phases and elements may have used any of our builds. Put on one zero, their energies agreed within 0.13 meV per atom in nine of ten, but about one magnetic run in fifty ended in another state."}, "notes": ["A learned potential took the relaxation's first steps, and DFT finished it. No distortion of lower symmetry was looked for, except any that an order of spins or orbitals brings, so the crystal may be unstable against one.", "The hull is built from a list of measured and predicted phases of these elements, in the same method. Most of those were relaxed by a learned potential and then loosely by DFT, which in a few left the potential's cell as it was.", "In our tests the cohesive energies of 22 transition metals missed by 0.4 eV per atom on average, and a compound carries its elements' errors in proportion.", "The states at the Fermi level are averaged over about 0.1 eV.", "A label such as Sc1 counts that element's sites, in the structure's order.", "Our list of phases has no other structure of this formula, so none was compared."], "values": {"formation_energy_eV_per_atom": -1.004, "energy_above_hull_meV_per_atom": 59, "cohesive_energy_eV_per_atom": 5.17, "band_gap_eV": 0.0, "states_at_fermi_level_per_eV_per_atom": 0.43, "unenhanced_sommerfeld_coefficient_mJ_per_K2_per_mol_of_atoms": 1.03, "density_g_per_cm3": 5.07, "volume_Å3_per_atom": 17.82, "magnetic_order": "none", "dimensions_of_bonding": 3, "is_polar": false, "nearest_neighbours_Å": {"Sc–N": 2.25, "Sc–C": 2.27, "Sc–In": 3.16}, "neighbours": {"Sc1": "3 C at 2.27 Å, 9 Sc (3 at 3.11 and 6 at 3.31 Å) and 3 In at 3.21 Å", "Sc2": "3 N at 2.25 Å, 9 Sc (3 at 3.06 and 6 at 3.31 Å) and 3 In at 3.16 Å", "In": "6 Sc (3 at 3.16 and 3 at 3.21 Å) and 6 In at 3.31 Å [anticuboctahedron]", "C": "6 Sc at 2.27 Å [CSc₆ octahedron, angles 87 to 93°]", "N": "6 Sc at 2.25 Å [NSc₆ octahedron, angles 85 to 95°]"}, "lowest_mixture_of_other_formulas": [{"formula": "Sc3InC", "space_group": "Pm-3m", "share_of_atoms": 0.547, "formation_energy_eV_per_atom": -0.812, "structure_is_from": "the Materials Project"}, {"formula": "ScN", "space_group": "Fm-3m", "share_of_atoms": 0.25, "formation_energy_eV_per_atom": -2.18, "structure_is_from": "the Materials Project"}, {"formula": "ScIn3", "space_group": "Pm-3m", "share_of_atoms": 0.188, "formation_energy_eV_per_atom": -0.396, "structure_is_from": "the Materials Project"}, {"formula": "C", "share_of_atoms": 0.016}], "energy_above_that_mixture_meV_per_atom": 59}, "structure": {"cell": {"a": 3.307, "c": 15.052}, "sites": [["Sc", "2d", "1/3", "2/3", 0.0817], ["Sc", "2d", "1/3", "2/3", 0.4207], ["In", "2d", "1/3", "2/3", 0.7469], ["C", "1a", 0, 0, 0], ["N", "1b", 0, 0, 0.5]], "relaxed_in": "r²SCAN", "before_relaxation": {"source": "a calculated one from the Open Quantum Materials Database", "space_group": "P-3m1", "cell": {"a": 3.306, "c": 15.117}, "sites": [["Sc", "2d", "1/3", "2/3", 0.0815], ["Sc", "2d", "1/3", "2/3", 0.4206], ["In", "2d", "1/3", "2/3", 0.7474], ["C", "1a", 0, 0, 0], ["N", "1b", 0, 0, 0.5]]}}, "notes_on_the_results": {"notes": ["Through its 3 C, Sc1 shares edges with 3 Sc, and corners with 9 Sc (Sc–C–Sc 93 to 180°). Through its 3 N, Sc2 shares edges with 3 Sc, and corners with 9 Sc (Sc–N–Sc 95 to 180°). That count leaves out In.", "The formation energy is relative to hcp Sc (ferromagnetic in r²SCAN, unlike the real metal; the moments lower that metal by about 40 meV per Sc atom), tetragonal In, graphite and N₂ molecules.", "No lower state came from starting with parallel or opposed spins."]}, "run_times": {"relaxation_and_ground_state": ["The learned potential PET-MAD, first guess at the structure, which DFT may not use (8 atoms): 11 s on 4 vCPUs (AMD EPYC).", "r²SCAN single point, 8 runs (8 atoms): from 8 s (288 k-points, light settings) to 20 s (900 k-points) on 4 vCPUs (AMD EPYC), summing to 1.8 min.", "r²SCAN single point, 3 runs (16 atoms, spin-polarised, light settings): from 13 s (144 k-points) to 16 s (162 k-points) on 16 vCPUs (AMD EPYC), summing to 44 s.", "r²SCAN relaxation (8 atoms, 288 k-points, 5 steps): 16 s on 4 vCPUs (AMD EPYC).", "r²SCAN single point with band energies (8 atoms, 432 k-points, bands at 182 k-points): 8 s on 16 vCPUs (AMD EPYC).", "Together these used 23 vCPU-minutes."]}}